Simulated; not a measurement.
{"formula": "MnTa3Te8", "space_group": "R3m", "property": "magnetic ground state among collinear orders", "method": {"name": "r²SCAN+rVV10", "program": "dft", "known_error": "On metals of V to Ni other than oxides and halides in our tests, it told rightly whether a magnet has a net moment or is an antiferromagnet in 82 of 96, made strong magnets' net moments 14% too large on average, and gave moments to 13 of 22 that have no magnetic order. Its competing phases and elements may have used any of our builds. Put on one zero, their energies agreed within 0.13 meV per atom in nine of ten, but about one magnetic run in fifty ended in another state."}, "notes": ["The moments are spins alone, and a site's is that within a sphere whose radius is about 0.4 of its atom's shortest bond.", "A label such as Ta1 counts that element's sites, in the structure's order.", "The values with spin–orbit coupling rest on a further run, with no atom moved and the spins started along c. All the others leave it out.", "Moments that are too large can reverse the polarisation's sign, as they do in iron.", "In our tests, without rVV10, r²SCAN made most magnetic metals' net moments too large, a few by over half. A weak moment can be several times too large, and even a large one may not be real."], "caution": "Some of these results are doubtful; see the notes after them.", "structure": {"cell": {"a": 3.712, "c": 82.105}, "sites": [["Mn", "3a", 0, 0, 0], ["Ta", "3a", 0, 0, 0.2521], ["Ta", "3a", 0, 0, 0.5004], ["Ta", "3a", 0, 0, 0.7487], ["Te", "3a", 0, 0, 0.145], ["Te", "3a", 0, 0, 0.189], ["Te", "3a", 0, 0, 0.3933], ["Te", "3a", 0, 0, 0.4373], ["Te", "3a", 0, 0, 0.6471], ["Te", "3a", 0, 0, 0.6862], ["Te", "3a", 0, 0, 0.8967], ["Te", "3a", 0, 0, 0.9407]], "relaxed_in": "r²SCAN+rVV10", "starting_structure": "a calculated one, made by putting other elements into a structure from the Materials Project or the Crystallography Open Database and relaxing it with the learned potential PET-OMat"}, "values": {"magnetic_order": "ferrimagnetic", "kind_of_order_is_decided_in_this_method": true, "net_moment_μB_per_formula_unit": 2.09, "magnetisation_T": 0.075, "site_moments_μB": {"Mn": [3.38, -3.38], "Ta1": 0.41, "Ta2": 0.44, "Ta3": 0.41, "Te5": [0.05, -0.05], "Te6": [0.05, -0.05]}, "spin_polarisation_at_fermi_level_percent": -24, "with_spin_orbit": {"sizes_of_spin_moments_μB": {"Mn": 3.38, "Ta": 0.31}, "net_spin_moment_μB_per_formula_unit": 1.57}, "without_it_on_the_same_k_points": {"sizes_of_spin_moments_μB": {"Mn": 3.37, "Ta": 0.44}, "net_spin_moment_μB_per_formula_unit": 2.22}, "list_of_orders": [{"order": "the ground state's order (spins opposed in 2/3 of the Mn–Mn pairs at 3.71 Å, 1/3 at 6.42 Å, half of the Mn–Ta1 pairs at 7.08 Å and none of the Ta1–Ta2 pairs at 7.33 Å)", "energy_meV_per_magnetic_atom": -6.3}, {"order": "spins opposed in 2/3 of the Mn–Mn pairs at 3.71 Å, 2/3 at 6.42 Å, half of the Mn–Ta1 pairs at 7.08 Å and none of the Ta1–Ta2 pairs at 7.33 Å", "energy_meV_per_magnetic_atom": -3.8}, {"order": "spins opposed in 2/3 of the Mn–Mn pairs at 3.71 Å and 2/3 at 6.42 Å (0.4 μB on only 2/3 of the Ta)", "energy_meV_per_magnetic_atom": -0.7}, {"order": "parallel spins", "energy_meV_per_magnetic_atom": 0}, {"order": "Mn opposed to Ta (spins opposed in none of the Mn–Mn pairs at 3.71 Å, none at 6.42 Å, all of the Mn–Ta1 pairs at 7.08 Å and none of the Ta1–Ta2 pairs at 7.33 Å)", "energy_meV_per_magnetic_atom": 4.2}]}, "ground_state": {"method": "r²SCAN+rVV10", "program": "dft", "energy_above_hull_meV_per_atom": 43}, "notes_on_the_results": {"notes": ["By their coarse meshes of k-points, the list's energies can be several meV off.", "The polarisation is averaged over about 0.1 eV, and is negative since it favours the minority spin.", "Spins are opposed in 2/3 of the Mn–Mn pairs at 3.71 Å and in none of the Ta1–Ta1 pairs at 3.71 Å.", "This is the lowest state found from 14 collinear starts. The list's distances and energies, per Mn or Ta atom, are from rougher runs with fewer k-points, on the structure relaxed from parallel spins. With the two compared states relaxed and with the full k-points, this state lies 9.9 meV per Mn or Ta atom below parallel spins. The list leaves out further states, from +0.7 up.", "In its magnetic order, a distortion shifts atoms by up to 0.03 Å, which is averaged out in the structure that is given.", "Spin–orbit coupling takes the ground state's density of states at the Fermi level from 0.41 to 0.53 per eV per atom."]}}